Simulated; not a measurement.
{"formula": "Na6SeO6", "space_group": "R-3", "property": "refractive index and optical absorption", "method": {"name": "r²SCAN by independent particles, moved to HSE06's gap, without excitons, local fields, phonons or spin–orbit coupling", "program": "dft", "known_error": "In our tests on 54 crystals with direct gaps over 1.2 eV, it missed the refractive index measured below the gap by 3% on average, while Abbe numbers were about a quarter too high, and absorption near the edge was often only half the measured."}, "notes": ["The onsets share the error of HSE06's gap. In our tests on 150 semiconductors to which it gave 1 to 4 eV, HSE06 missed the measured gap by 0.3 eV on average, and was up to about 1 eV too narrow in ionic ones.", "The remaining notes are on the crystal's structure and ground state.", "The gap in r²SCAN is typically 20 to 30% too narrow, by our tests."], "structure": {"cell": {"a": 8.834, "c": 7.121}, "sites": [["Na", "18f", 0.0512, 0.2627, 0.6697], ["Se", "3a", 0, 0, 0], ["O", "18f", 0.0431, 0.1883, 0.1514]], "relaxed_in": "r²SCAN", "starting_structure": "a calculated one, made by putting other elements into a structure from the Materials Project or the Crystallography Open Database and relaxing it with the learned potential PET-OMat"}, "values": {"refractive_index_at_long_wavelengths": 1.69, "electronic_permittivity": 2.86, "refractive_index_at_589_nm": 1.73, "refractive_index_at_589_nm_by_polarisation": {"across c": 1.71, "along c": 1.77}, "birefringence_at_long_wavelengths": 0.055, "birefringence_at_589_nm": 0.063, "abbe_number": 22, "onset_of_direct_absorption_at_1_per_μm_eV": 3.66, "onset_above_band_gap_eV": 0.6, "onset_of_direct_absorption_at_10_per_μm_eV": 4.2, "direct_absorption_at_589_nm_per_μm": 0, "efficiency_of_an_ideal_solar_cell_0.5_μm_thick_by_direct_absorption_percent": 0.9}, "ground_state": {"method": "r²SCAN", "program": "dft", "energy_above_hull_meV_per_atom": 40, "magnetic_order": "none"}, "notes_on_the_results": {"notes": ["Every transition is moved up by 1.14 eV, which makes the least direct gap 3.17 eV, as in HSE06. The band gap in HSE06 is 3.05 eV, and without phonons nothing is absorbed between the two.", "The transition across r²SCAN's least direct gap, at Γ, is forbidden or nearly so: its Kane energy 2|p|²/m is under 0.01 eV. The first transition at that point whose mean Kane energy is 1 eV or more lies 0.50 eV higher.", "Direct absorption that is under 1 per μm, but can still matter in a thick piece, begins at the least direct gap of 3.17 eV.", "The polarisations' onsets lie close together: their spread, from where one reaches 1 per μm to where all do, is 0.05 eV.", "Up to 10 eV, the mean ε₂, smoothed by 0.1 eV, has peaks of 1.8 at 5.5 eV and 1.0 at 6.7 eV.", "Sunlight (AM1.5G) offers 1.6 mA/cm² above the band gap of 3.05 eV, of which a film 500 nm thick on a mirror, with no reflection at its front, absorbs 0.4 by direct transitions. With only the radiative loss of a perfect absorber with that gap, a film's efficiency would be 0.9%."]}, "run_times": {"this_property": ["HSE06 single point (13 atoms, 4×4×4 k-mesh): 22 s on 16 vCPUs (Intel Xeon).", "r²SCAN single point with independent-particle optics (13 atoms, 100 k-points, 90 bands, k·p interpolation between the k-points): 38 s on 4 vCPUs (Intel Xeon).", "r²SCAN single point with independent-particle optics (13 atoms, 100 k-points, 1 k-point for the optics, 19 empty bands): 10 s on 4 vCPUs (Intel Xeon).", "Together these used 9.1 vCPU-minutes."]}}